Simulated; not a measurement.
{"formula": "Sr2InReO6", "space_group": "P2_1/c", "property": "electronic permittivity and Born charges", "method": {"name": "HSE06 perturbation theory, with the ions held, on the structure from r²SCAN, in its magnetic order", "program": "dft", "known_error": "In our tests of HSE06 on 15 magnetic insulators, beside four in which it gave no value or didn't finish, the electronic permittivity was typically 6% from the measured one, and no crystal's mean error was much over 10%, except in two compounds of Eu, whose values were 20 and 51% too high, but no tested crystal had a moment on a 4d or 5d metal."}, "notes": ["The indices and the reflectance, at normal incidence, hold well below the gap and above the vibrations, and the polarisability is by Clausius and Mossotti's relation. A single permittivity is a mean over directions, and the single index and the reflectance follow from the mean electronic permittivity. The principal indices are listed lowest first, and the birefringence is their spread.", "Tensors have x along a and y in the plane of a and b, and a Born tensor is that of the atom at its site's listed position, with a row for each direction of the field. An element's sites are numbered in the structure's order.", "The structure's stability wasn't tested in HSE06.", "The values leave out spin–orbit coupling.", "The remaining notes are on the crystal's structure and ground state.", "The magnetic orders were compared without spin–orbit coupling, which is strong on Re, and can change which is lowest.", "r²SCAN can choose the wrong magnetic order, or give one to a crystal that really has none."], "caution": "Some of these results are doubtful; see the notes after them.", "values": {"electronic_permittivity": 4.52, "refractive_index": 2.13, "principal_refractive_indices": [2.103, 2.13, 2.147], "birefringence": 0.044, "reflectance_below_the_gap": 0.13, "electronic_polarisability_Å3_per_formula_unit": 17.0, "electronic_permittivity_tensor": [[4.42, 0, -0.02], [0, 4.54, 0], [-0.02, 0, 4.61]], "born_charges_e": [{"site": "Sr", "mean": 2.53, "tensor": [[2.53, -0.06, -0.06], [-0.23, 2.51, 0.08], [0.05, 0.12, 2.55]]}, {"site": "In", "mean": 4.21, "tensor": [[4.14, -0.14, 0.38], [0.36, 4.19, 0], [-0.34, 0.02, 4.28]]}, {"site": "Re", "mean": 5.95, "tensor": [[5.51, -1.02, -0.24], [-0.53, 5.92, 0.06], [0.31, 0.04, 6.41]]}, {"site": "O1", "mean": -2.59, "tensor": [[-1.77, 0.09, -0.37], [0.06, -1.72, 0.02], [-0.44, 0.09, -4.29]]}, {"site": "O2", "mean": -2.41, "tensor": [[-3.01, 1.0, 0.16], [1.03, -2.5, -0.13], [0.23, -0.09, -1.72]]}, {"site": "O3", "mean": -2.61, "tensor": [[-2.58, -1.38, 0.2], [-1.31, -3.35, 0.25], [0.17, 0.25, -1.89]]}]}, "structure": {"cell": {"a": 5.714, "b": 5.737, "c": 9.912, "beta": 125.65}, "sites": [["Sr", "4e", 0.2558, 0.0312, 0.7489], ["In", "2a", 0, 0, 0], ["Re", "2d", 0.5, 0, 0.5], ["O", "4e", 0.1964, 0.0126, 0.2628], ["O", "4e", 0.259, 0.7074, 0.0382], ["O", "4e", 0.335, 0.2273, 0.0331]], "relaxed_in": "r²SCAN", "starting_structure": "a calculated one from the Open Quantum Materials Database"}, "ground_state": {"method": "r²SCAN", "program": "dft", "energy_above_hull_meV_per_atom": 37, "magnetic_order": "ferromagnetic"}, "notes_on_the_results": {"notes": ["Where the gap without exact exchange is narrow or closed, as it is here, HSE06's electronic permittivity can be far off.", "The remaining notes are on the crystal's structure and ground state.", "Without a U, the gap in r²SCAN of a compound with moments on an open d shell can be several times too narrow."]}, "run_times": {"this_property": ["HSE06 single point (20 atoms, 36 k-points, spin-polarised): 98 s on 16 vCPUs (Intel Xeon).", "HSE06 DFPT permittivity and Born charges with their ground state (20 atoms, 36 k-points, further k-points of its own for the field's response, spin-polarised): 13 min on 32 vCPUs (Intel Xeon).", "Together these used 7.1 vCPU-hours."]}}